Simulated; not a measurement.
{"formula": "Cu3Sn", "space_group": "Pmmn", "property": "dilute substitutional solute", "of": {"solute": "Si"}, "method": {"name": "r²SCAN supercell, relaxed in a fixed cell and corrected for its strain", "program": "dft", "known_error": "In pure non-magnetic metals, plain r²SCAN missed 22 measured heats of solution by 0.13 eV on average and up to 0.5, 32 changes of volume by 0.6 Å³ and up to 3.8, with transition metals' the worst, and 18 bindings with a vacancy by 0.07 eV and up to 0.2, and all three heats at saturation were 0.3 to 0.7 eV too high; no compound was checked."}, "notes": ["One atom of Si took the place of one of Sn or Cu in a supercell of 64 atoms that repeats every 10.2 Å, and the atoms were relaxed in the fixed cell. Each of three unlike sites was calculated.", "An element's sites are numbered in the order in which the structure lists them.", "The values leave out spin–orbit coupling.", "The remaining notes are on the crystal's structure and ground state.", "r²SCAN puts grey tin, the reference for Sn, about 0.1 eV per atom too far below white tin, the metal (against the real difference in Mehl et al., arXiv:2010.07168). So a metal's formation energy can be about 0.1 eV too high for each Sn atom, as our fit to measured intermetallics also finds, with a wide scatter. That changes its energy above the hull only where elemental Sn is a competing phase."], "caution": "The crystal's structure or ground state is in some doubt; see the notes after the results.", "values": {"replaces": "Sn", "heat_of_solution_from_its_element_eV": -0.04, "chemical_potential_of_the_replaced_atom_for_that_heat_from_its_element_eV": 0.0, "heat_of_solution_at_saturation_eV": 0.36, "change_of_volume_Å3_per_solute_atom": -8.8}, "structure": {"origin_choice": 2, "cell": {"a": 4.288, "b": 5.46, "c": 4.792}, "sites": [["Cu", "2a", 0.25, 0.25, 0.201], ["Cu", "4e", 0.25, 0.503, 0.6553], ["Sn", "2b", 0.25, 0.75, 0.1578]], "relaxed_in": "r²SCAN", "starting_structure": "a calculated one from the Materials Project"}, "ground_state": {"method": "r²SCAN", "program": "dft", "energy_above_hull_meV_per_atom": 32, "magnetic_order": "none"}, "notes_on_the_results": {"notes": ["Its heat of solution on Sn is −0.04 eV, counted from Si (space group Fd-3m), so dissolving it gives off heat. By these energies the host lies above a mixture of other phases, and so can't grow in equilibrium. The conditions that those would set stand in for its growth, with a chemical potential, counted from the element at 0 K, of 0.00 eV for Sn. The heat would be 1.08 eV on Cu2 and 1.09 eV on Cu1. At saturation the heat on Sn is 0.36 eV, with chemical potentials, counted from the elements at 0 K, of −0.40 eV for Si and 0.00 eV for Sn, in equilibrium with elemental Cu, elemental Sn and solid Cu₄Si from our own calculations. That heat depends on how stable solid Cu₄Si really is, for which only a predicted structure was used. The higher the heat at saturation, the less dissolves. The host lies 32 meV per atom above its competing phases of other formulas, and is taken as level with them for the chemical potentials, which is a convention: setting them by the host and some of those phases could move a heat by many times that much.", "With the Si on Sn, relaxing moves the nearest atoms: 12 Cu by 0.13 Å inwards on average. The Si ends 0.03 Å off the site, and as nearest neighbours has 12 Cu at 2.57 to 2.65 Å. By the cell's stress and the host's bulk modulus, each atom of Si would shrink the crystal by 8.8 Å³, or 63% of a mean atom's volume. For the fixed cell's strain, 0.02 eV has been taken off its energy there. For a large misfit, larger cells changed the heats by up to 0.2 eV in our three tests, and may change them by more. This state has no moments, and no run started with one on the solute.", "On Cu2 the Si would change the volume by +4.4 Å³, and has 8 Cu at 2.47 to 3.01 Å and 4 Sn at 2.82 to 2.99 Å. On Cu1 it would change the volume by +4.8 Å³, and has 8 Cu at 2.38 to 3.30 Å and 4 Sn at 2.87 to 2.99 Å.", "No site between the atoms was calculated. Each cell was relaxed again after the Si had been pushed 0.3 Å off its place, so that no symmetry could hold it. That gained no more than 0.02 eV. A lower form may still have been missed. Zero-point motion and the entropy of vibrations are left out.", "The remaining notes are on the crystal's structure and ground state.", "Another structure of this formula, one from the Materials Project in space group P6_3/mmc, lies 5 meV per atom below the crystal."]}, "run_times": {"this_property": ["Choice of a supercell: 2 s on 16 vCPUs (Intel Xeon).", "r²SCAN single point (8 atoms, 1,512 k-points): 27 s on 4 vCPUs (Intel Xeon 6975P-C).", "r²SCAN single point, 8 runs: from 12 s (8 atoms, 1,512 k-points) to 4.7 min (64 atoms, 189 k-points) on 16 vCPUs (AMD EPYC), summing to 17 min.", "r²SCAN relaxation in a fixed cell, 9 runs (64 atoms, 3×3×3 k-mesh): from 57 s (4 steps) to 2.4 min (5 steps) on 16 vCPUs (AMD EPYC), summing to 14 min.", "Together these used 8.3 vCPU-hours.", "Its runs, timed or not, include those on the perfect crystal, but not any shared ones behind its elements' energies and its competing phases."]}}